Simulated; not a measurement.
{"formula": "Cs2FeVS4", "space_group": "Fddd", "property": "band gap", "method": {"name": "HSE06, without phonons or spin–orbit coupling", "program": "dft", "known_error": "In our tests on 44 magnetic insulators of 3d metals, HSE06 missed the measured gap, mostly an edge of absorption, by 0.7 eV on average, and was usually too wide."}, "notes": ["Whether the gap is direct is judged in the zone of the magnetic cell, which is twice as large as the crystal's primitive cell and folds its bands.", "HSE06 can open a false gap in a magnetic chalcogenide, pnictide or intermetallic compound of V, Cr, Fe, Co or Ni that is really a metal, or make a real gap far too wide: in one of our tests three times the measured one.", "The remaining notes are on the crystal's structure and ground state.", "r²SCAN's large moments can open a gap in a chalcogenide or pnictide of Fe, Co or Ni that is really a metal, as FeSe is, though a real gap may also be over twice as wide.", "r²SCAN+rVV10 can choose the wrong magnetic order, or give one to a crystal that really has none."], "caution": "The crystal's structure or ground state is in some doubt; see the notes after the results.", "values": {"band_gap_eV": 1.96, "gap_type": "indirect", "least_direct_gap_eV": 2.13}, "structure": {"origin_choice": 2, "cell": {"a": 5.495, "b": 13.806, "c": 24.475}, "sites": [["Cs", "16g", 0.125, 0.125, 0.4488], ["Fe", "8a", 0.125, 0.125, 0.125], ["V", "8b", 0.125, 0.125, 0.625], ["S", "32h", 0.1156, 0.2842, 0.9255]], "relaxed_in": "r²SCAN+rVV10", "starting_structure": "a guess, made by putting other elements into another crystal's structure, and relaxing or resizing it with learned potentials"}, "ground_state": {"method": "r²SCAN+rVV10", "program": "dft", "energy_above_hull_meV_per_atom": 0, "band_gap_eV": 0.88, "magnetic_order": "antiferromagnetic", "kind_of_order_is_decided_in_this_method": false}, "notes_on_the_results": {"notes": ["The remaining notes are on the crystal's structure and ground state.", "The magnetic order is undecided, since the lowest states are too close to rank with confidence."]}, "run_times": {"this_property": ["HSE06 single point with band energies (32 atoms, 6 k-points, bands at 7 k-points, spin-polarised): 84 s on 32 vCPUs (Intel Xeon)."]}}